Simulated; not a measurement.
{"formula": "AgPO3", "space_group": "P2_1/c", "property": "point defect", "of": {"defect": "Li on Ag's site"}, "method": {"name": "HSE06 supercell at one k-point, with the atoms held where r²SCAN left them after a search in PBEsol, and corrected for its size", "program": "VASP 6.6.1, with our DFT code for the band gap and the permittivities, and pydefect 0.10.1 for the correction"}, "notes": ["Charges from +2 to −2 were calculated, in a supercell of 80 atoms whose images lie 10.4 Å apart. There, at one mean-value k-point, away from Γ, VASP relaxed 15 defect structures with PBEsol, and then, with r²SCAN, the best at each charge that the defect held. A relaxation stops, often at its first step in the second functional, once it is predicted to gain under 4 meV more in the first or 8 meV in the second, and that gain is counted. One that runs out of steps may have up to 50 meV left. The size correction (after Kumagai and Oba) uses a static permittivity of 7.1 to 10.5 by axis.", "An electron that might trap itself beside it wasn't sought.", "The remaining notes are on the crystal's structure and ground state.", "A crystal with this formula and space group has been made, but this one began from another, predicted structure, and needn't have the same arrangement of atoms.", "r²SCAN puts Cu's and Ag's filled d levels too high, so such a compound's gap is typically 0.8 to 1.5 eV too narrow, and can close."], "caution": "Some of these results are doubtful; see the notes after them.", "values": {"stable_charges": null, "transition_levels": null}, "structure": {"cell": {"a": 5.825, "b": 4.278, "c": 11.272, "beta": 109.72}, "sites": [["Ag", "4e", 0.1685, 0.139, 0.4222], ["P", "4e", 0.3563, 0.6277, 0.6709], ["O", "4e", 0.1174, 0.4928, 0.6679], ["O", "4e", 0.4335, 0.6309, 0.2868], ["O", "4e", 0.3842, 0.7256, 0.0565]], "relaxed_in": "r²SCAN", "starting_structure": "a calculated one from the Alexandria database"}, "ground_state": {"method": "r²SCAN", "program": "our DFT code", "energy_above_hull_meV_per_atom": 14, "magnetic_order": "none"}, "notes_on_the_results": {"notes": ["VASP then ran HSE06 on two of the defect's structures and on the perfect cell, with the atoms held. Those are the states that were stable in r²SCAN or might become so, and the hybrid hasn't tested any other charge. The valence-band top is the perfect cell's highest level, moved by r²SCAN's step from its k-point to the true top, and the gap of 3.8 eV is HSE06's by our DFT code.", "Its levels in HSE06 aren't settled, since the study in r²SCAN, with self-interaction taken out, traps a hole on it, and the hybrid binds it less than that study does, and by under 0.6 eV if at all, on a structure from that study.", "Counting from the valence-band top, the study from r²SCAN's energies, in the same gap, has (+1/0) at 0.77 eV. That study's energy at a charge of +1 isn't plain r²SCAN's, whose self-interaction tends to spread a carrier. The trapped hole's energy is taken from its orbital, as calculated in the same structure without that carrier. Not all of that study's levels are settled.", "These further numbers aren't settled. By HSE06's own states, at +1 and 0, (+1/0) lies 0.03 eV above the valence-band top.", "The remaining notes are on the crystal's structure and ground state.", "The crystal's relaxation moved far from the starting structure.", "The crystal lies 14 meV per atom above another structure of this formula, a measured one (COD 2229539) in space group P2_1/c too but with its atoms arranged differently."], "on_the_method": {"known_error": "This sort of defect wasn't checked systematically, but donors' levels deeper than 0.1 eV were 0.3 eV from measured ones on average, and anion vacancies' 0.5 eV."}}, "run_times": {"this_property": ["Our DFT code, r²SCAN single point (20 atoms, 36 k-points): 13 s on 4 vCPUs (Intel Xeon).", "Our DFT code, r²SCAN single point (20 atoms, 150 k-points): 10 s on 16 vCPUs (Intel Xeon).", "Our DFT code, HSE06 single point (20 atoms, 40 k-points): 70 s on 16 vCPUs (Intel Xeon).", "Our DFT code, r²SCAN single point with band energies (20 atoms, 80 k-points, bands at 4 k-points): 25 s on 4 vCPUs (Intel Xeon).", "Our DFT code, r²SCAN DFPT Γ-point phonons, permittivity and Born charges with their ground state (20 atoms, 60 k-points, further k-points of its own for the field's response): 87 s on 16 vCPUs (Intel Xeon).", "pydefect, finite-size charge corrections, 18 runs: 1 to 3 s each on 4 vCPUs, summing to 31 s.", "Its runs, timed or not, include those on the perfect crystal, and the semilocal search for the defect's structures."]}}